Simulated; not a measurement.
{"formula": "Ag6ZnSn", "space_group": "P-1", "property": "electric field gradients and quadrupole couplings", "method": {"name": "r²SCAN", "program": "dft", "known_error": "In our tests on 74 crystals, 83 quadrupole couplings of various elements lay typically 10% from the measured ones, and within 25% four times in five, though small ones can be far off."}, "notes": ["The gradients are for atoms at rest. Vzz is the tensor's principal value of largest size. A coupling is the size of eQVzz/h, for the isotope's tabulated quadrupole moment Q (Stone, IAEA, INDC(NDS)-0833, 2021). A site's number counts its element's sites in the structure's order.", "Spin–orbit coupling is left out, which can move the gradients at and beside Sn. In our tests it moved some heavy elements' by next to nothing, and Bi's in Bi₂Se₃ by over half.", "The remaining notes are on the crystal's structure and ground state.", "The crystal's structure is within 0.1 Å of space group R-3.", "r²SCAN puts grey tin, the reference for Sn, about 0.1 eV per atom too far below white tin, the metal (against the real difference in Mehl et al., arXiv:2010.07168). So a metal's formation energy can be about 0.1 eV too high for each Sn atom, as our fit to measured intermetallics also finds, with a wide scatter. That changes its energy above the hull only where elemental Sn is a competing phase."], "caution": "Some of these results are doubtful; see the notes after them.", "values": {"sites": {"Ag1": {"Vzz_1e21_V_per_m2": 3.24, "asymmetry": 0.67}, "Ag2": {"Vzz_1e21_V_per_m2": 3.32, "asymmetry": 0.65}, "Ag3": {"Vzz_1e21_V_per_m2": 3.41, "asymmetry": 0.66}, "Zn": {"Vzz_1e21_V_per_m2": 5.64, "asymmetry": 0.02, "Vzz_axis": "at 76° to its shortest bond (to Ag)", "isotope": "67Zn", "quadrupole_coupling_size_MHz": 16.6, "highest_NQR_line_MHz": 4.99}, "Sn": {"Vzz_1e21_V_per_m2": 9.54, "asymmetry": 0.04}}}, "structure": {"cell": {"a": 5.275, "b": 5.299, "c": 5.303, "alpha": 93.51, "beta": 93.87, "gamma": 93.79}, "sites": [["Ag", "2i", 0.0399, 0.4337, 0.7522], ["Ag", "2i", 0.2484, 0.959, 0.567], ["Ag", "2i", 0.4355, 0.7515, 0.0399], ["Zn", "1a", 0, 0, 0], ["Sn", "1h", 0.5, 0.5, 0.5]], "relaxed_in": "r²SCAN", "starting_structure": "a calculated one from the Alexandria database"}, "ground_state": {"method": "r²SCAN", "program": "dft", "energy_above_hull_meV_per_atom": 79, "magnetic_order": "none"}, "notes_on_the_results": {"notes": ["At Ag1, Ag2, Ag3 and Sn, a coarser mesh of k-points may change the gradient by up to a quarter, or by 0.04 × 10²¹ V/m² where it is small.", "The remaining notes are on the crystal's structure and ground state.", "Another structure of this formula, one from Alexandria in space group Amm2, lies 36 meV per atom below the crystal."]}, "run_times": {"this_property": ["r²SCAN single point with electric field gradients, 2 runs (8 atoms): 59 s (1,344 k-points) and 2.0 min (2,880 k-points) on 16 vCPUs (Intel Xeon)."]}}